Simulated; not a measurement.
{"formula": "Fe5Cr(PO4)6", "space_group": "R3", "property": "relaxed structure and formation energy", "method": {"name": "r²SCAN+U (U = 2.5 eV on Fe and 1 eV on Cr)", "program": "dft", "known_error": "On oxides and halides with a U in our tests, it missed measured formation enthalpies by 0.03 eV per atom and volumes by 1% on average. Its competing phases and elements may have used any of our builds. Put on one zero, their energies agreed within 0.13 meV per atom in nine of ten, but about one magnetic run in fifty ended in another state."}, "notes": ["A learned potential took the relaxation's first steps, and DFT finished it. No distortion of lower symmetry was looked for, except any that an order of spins or orbitals brings, so the crystal may be unstable against one.", "The hull is built from a list of measured and predicted phases of these elements, in the same method. Most of those were relaxed by a learned potential and then loosely by DFT, which in a few left the potential's cell as it was.", "The energies of the metals with a U, and of O₂, F₂ and Cl₂, each have a shift that is fitted to measured formation enthalpies.", "A label such as Fe1 counts that element's sites, in the structure's order.", "The formation energy is relative to Fe's fitted energy, Cr's fitted energy, black P (measured enthalpies usually start from red P or else from white P, which lies higher) and O₂'s fitted energy.", "In our tests on oxides, the gap in r²SCAN with a U missed measured ones by 0.5 eV on average, and was about as often too wide as too narrow.", "r²SCAN+U can choose the wrong magnetic order, or give one to a crystal that really has none."], "structure": {"cell": {"a": 8.552, "c": 20.141}, "sites": [["Fe", "3a", 0, 0, 0], ["Fe", "3a", 0, 0, 0.1449], ["Fe", "3a", 0, 0, 0.352], ["Fe", "3a", 0, 0, 0.4982], ["Fe", "3a", 0, 0, 0.6453], ["Cr", "3a", 0, 0, 0.8572], ["P", "9b", 0.0348, 0.6667, 0.9147], ["P", "9b", 0.0384, 0.3708, 0.4159], ["O", "9b", 0.0083, 0.8042, 0.3102], ["O", "9b", 0.0089, 0.2002, 0.8107], ["O", "9b", 0.0079, 0.8331, 0.9258], ["O", "9b", 0.0098, 0.1772, 0.4269], ["O", "9b", 0.1406, 0.6798, 0.853], ["O", "9b", 0.1413, 0.4604, 0.3531], ["O", "9b", 0.1665, 0.6769, 0.2369], ["O", "9b", 0.1669, 0.487, 0.7375]], "relaxed_in": "r²SCAN+U (U = 2.5 eV on Fe and 1 eV on Cr)", "before_relaxation": {"source": "a calculated one from the Materials Project", "space_group": "R3", "cell": {"a": 8.634, "c": 20.396}, "sites": [["Fe", "3a", 0, 0, 0], ["Fe", "3a", 0, 0, 0.1444], ["Fe", "3a", 0, 0, 0.3517], ["Fe", "3a", 0, 0, 0.4976], ["Fe", "3a", 0, 0, 0.6442], ["Cr", "3a", 0, 0, 0.8559], ["P", "9b", 0.0356, 0.667, 0.9142], ["P", "9b", 0.0386, 0.3709, 0.4152], ["O", "9b", 0.0084, 0.8042, 0.3096], ["O", "9b", 0.0086, 0.2024, 0.8101], ["O", "9b", 0.0102, 0.8338, 0.9256], ["O", "9b", 0.0111, 0.1776, 0.426], ["O", "9b", 0.1401, 0.6788, 0.8526], ["O", "9b", 0.1411, 0.4617, 0.3529], ["O", "9b", 0.1658, 0.6764, 0.2365], ["O", "9b", 0.1667, 0.4872, 0.7372]]}}, "values": {"formation_energy_eV_per_atom": -2.204, "energy_above_hull_meV_per_atom": 38, "band_gap_eV": 1.33, "gap_is_direct": true, "least_direct_gap_eV": 1.33, "density_g_per_cm3": 3.52, "volume_Å3_per_atom": 11.81, "magnetic_order": "ferrimagnetic", "kind_of_order_is_decided_in_this_method": true, "net_moment_μB_per_formula_unit": 2.0, "dimensions_of_bonding": 3, "is_polar": true, "nearest_neighbours_Å": {"P–O": 1.5, "Fe–O": 1.9, "Cr–O": 1.92}, "neighbours": {"Fe1 and Fe4": "6 O at 2.06 to 2.09 Å [FeO₆ octahedron, angles 75 to 105°]", "Fe2, Fe3 and Fe5": "6 O at 1.90 to 2.11 Å [FeO₆ octahedron, uneven bonds, angles 74 to 102°]", "Cr": "6 O (3 at 1.92 and 3 at 2.01 Å) [CrO₆ octahedron, angles 78 to 98°]", "P1 and P2": "4 O at 1.50 to 1.57 Å", "O1, O5 and O6": "1 P at 1.51 Å and 1 Fe at 1.90 to 1.91 Å (P–O–Fe 148 to 150°)", "O2": "1 P at 1.50 Å and 1 Cr at 1.92 Å (P–O–Cr 153°)", "O3": "1 P at 1.57 Å, 1 Cr at 2.01 Å and 1 Fe at 2.09 Å", "O4, O7 and O8": "1 P at 1.56 to 1.57 Å and 2 Fe at 2.06 to 2.11 Å"}, "shortest_distances_of_other_pairs_Å": {"Fe–Cr": 2.88, "Fe–Fe": 2.92}, "lowest_mixture_of_other_formulas": [{"formula": "FePO4", "space_group": "P-1", "share_of_atoms": 0.833, "formation_energy_eV_per_atom": -2.197, "structure_is_from": "the Materials Project"}, {"formula": "CrPO4", "space_group": "Imma", "share_of_atoms": 0.167, "formation_energy_eV_per_atom": -2.47, "structure_is_from": "the Materials Project"}], "energy_above_that_mixture_meV_per_atom": 38}, "notes_on_the_results": {"notes": ["Through its 6 O, Fe1 shares faces with 1 Fe and 1 Cr, and corners with 6 P. Through their 6 O, Fe2, Fe3 and Fe5 each share a face with 1 Fe, and corners with 6 P. Through its 6 O, Fe4 shares faces with 2 Fe, and corners with 6 P. Through its 6 O, Cr shares a face with 1 Fe, and corners with 6 P. Through its 4 O, each P shares corners with 5 Fe and 1 Cr.", "The FePO₄ in the mixture lies 17 meV per atom below a measured form, which is in space group P3_121 (COD 1518115).", "No other structure of this formula was found to lie lower.", "Occupations of the d shells' natural orbitals, out of 1 for each spin, with U = 1 eV on Cr and 2.5 eV on Fe: Fe1, majority 1.00, 0.99 × 4 and minority 0.22 × 2, 0.11 × 2, 0.06; Fe2, majority 1.00, 0.99 × 4 and minority 0.22 × 2, 0.11 × 2, 0.08; Fe3, majority 1.00, 0.99 × 4 and minority 0.21 × 2, 0.11 × 2, 0.08; Fe4, majority 1.00, 0.99 × 4 and minority 0.22 × 2, 0.09 × 2, 0.05. Other sites are left out.", "The band gap is direct, at a point near k = (0.3, 0.2, 0.7). Both edges of the gap belong to the minority spin. The conduction bands are as low at the zone-boundary point k = (0.5, 0, 0.5), to within 0.01 eV. Here k is in the reciprocal axes of the conventional cell."]}, "run_times": {"relaxation_and_ground_state": ["The learned potential PET-OMat, first guess at the structure, which DFT may not use (36 atoms): 15 s on 4 vCPUs (AMD EPYC).", "r²SCAN+U single point, 2 runs (36 atoms, 3×3×3 k-mesh, spin-polarised): 28 to 72 s each on 4 vCPUs (Intel Xeon).", "r²SCAN+U single point, 21 runs (spin-polarised): from 15 s to 37 s (both of those: 72 atoms, 16 k-points, light settings) on 16 vCPUs, summing to 8.4 min.", "r²SCAN+U relaxation, 2 runs (36 atoms, 3×3×3 k-mesh, spin-polarised): 30 s (6 steps) and 36 s (5 steps) on 16 vCPUs (AMD EPYC).", "r²SCAN+U single point (36 atoms, 3×3×3 k-mesh, light settings): 91 s on 4 vCPUs (AMD EPYC).", "r²SCAN+U single point, 31 runs (spin-polarised, light settings): from 10 s (36 atoms, 3×3×3 k-mesh) to 32 s (72 atoms, 16 k-points) on 16 vCPUs (AMD EPYC), summing to 8.0 min.", "r²SCAN+U relaxation (72 atoms, 12 k-points, spin-polarised, 5 steps): 91 s on 16 vCPUs (AMD EPYC).", "r²SCAN+U single point with band energies, 2 runs (36 atoms, 98 k-points, spin-polarised): 51 s (bands at 45 k-points) and 75 s (bands at 52 k-points) on 16 vCPUs (AMD EPYC).", "Together these used 5.9 vCPU-hours."]}}